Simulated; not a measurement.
{"formula": "Sr3CoIrO6", "space_group": "C2/c", "property": "effective masses", "method": {"name": "r²SCAN+U without spin–orbit coupling or phonons, as the bare bands' conductivity masses, averaged over each edge's carriers at 300 K", "program": "The DFT code and BoltzTraP2 26.3.1"}, "notes": ["A carrier's mass is the harmonic mean over directions.", "The distance to the next band is the least at one k-point, among the states within 0.1 eV of the edge.", "A density-of-states mass is that of one band with both spins which would hold as many carriers.", "Spin–orbit coupling on its heavy atoms can change the masses markedly.", "The moments are held in their order, which a real crystal may have lost at 300 K. Another order, even of nearly the same energy, can halve or double a heavy mass.", "Values are capped at 50 mₑ. A heavier mass is only rough, and the interpolation's noise can make it far too light.", "These masses can depend strongly on the U, and with the same U two codes differed by a quarter in one of our tests. Real carriers in such a crystal may hop as small polarons, which are left out.", "Coordinates of k are in the reciprocal axes of the conventional cell.", "The remaining notes are on the crystal's structure and ground state.", "The ground state's two gaps alone don't show whether spin–orbit coupling has inverted the bands.", "The magnetic orders were compared without spin–orbit coupling, which is strong on Ir, and can change which is lowest.", "r²SCAN+U can choose the wrong magnetic order, or give one to a crystal that really has none.", "With a U, an order of the d orbitals can distort a crystal far more than it really does."], "caution": "Some of these results are doubtful; see the notes after them.", "structure": {"cell": {"a": 9.39, "b": 9.62, "c": 6.605, "beta": 93.19}, "sites": [["Sr", "4e", 0, 0.113, 0.25], ["Sr", "8f", 0.1822, 0.4308, 0.3826], ["Co", "4e", 0, 0.7436, 0.25], ["Ir", "4c", 0.25, 0.25, 0], ["O", "8f", 0.0564, 0.3453, 0.0289], ["O", "8f", 0.1267, 0.0889, 0.9073], ["O", "8f", 0.2289, 0.3189, 0.7141]], "relaxed_in": "r²SCAN+U (U = 2.3 eV on Co)", "starting_structure": "a calculated one from the Materials Cloud three-dimensional crystals database, as copied in the data set Massive Atomic Diversity"}, "values": {"electron_mass_mₑ": 22, "electron_masses_by_direction_mₑ": {"at 35° from the normal to the bc plane": 11, "at 35° from c": 31, "along b": "over 50"}, "electron_density_of_states_mass_mₑ": 11, "effective_density_of_conduction_states_at_300_K_per_cm3": 9.4e+20, "conduction_bottom_at": "zone-boundary point k = (0, 1, 0)", "distance_to_the_next_conduction_band_of_its_spin_eV": 0.0, "distance_to_the_conduction_bottom_of_the_other_spin_eV": 2.57, "hole_mass_mₑ": 4.4, "hole_masses_by_direction_mₑ": {"at 16° from the normal to the bc plane": 2.8, "along b": 5.5, "at 16° from c": 6.7}, "hole_density_of_states_mass_mₑ": 5.0, "effective_density_of_valence_states_at_300_K_per_cm3": 2.8e+20, "valence_top_at": "near k = (0, 1, 0.17)", "distance_to_the_next_valence_band_of_its_spin_eV": 0.0, "distance_to_the_valence_top_of_the_other_spin_eV": 0.01}, "ground_state": {"method": "r²SCAN+U", "program": "dft", "energy_above_hull_meV_per_atom": 0, "magnetic_order": "ferromagnetic", "kind_of_order_is_decided_in_this_method": false}, "notes_on_the_results": {"notes": ["The conduction band comes within 0.02 eV of its bottom at a point near k = (0, 1, 0.17) too.", "Electrons, whose edge lies at the zone-boundary point k = (0, 1, 0): 10.8 mₑ at 35° from the normal to the bc plane, 31.2 at 35° from c and 72 along b, with a harmonic mean of 21.6. Their band comes within 0.02 eV of that edge at a point near k = (0, 1, 0.17), where the gap counts as direct. Their density-of-states mass, that of one band with both spins which would hold as many carriers as all their valleys do, is 11.2 mₑ. At the edge's own wavevector, the next band of its spin lies 0.13 eV higher. Among the states within 0.1 eV of the edge, that vertical distance falls to zero. The other spin's edge lies about 2.57 eV higher.", "The gap of these bands, 0.45 eV, is well under HSE06's, 1.74, but HSE06 can overstate the gaps of such compounds, so either may be the nearer.", "The real crystal may be a metal, without these band edges.", "The remaining notes are on the crystal's structure and ground state.", "The crystal's relaxation began in space group R-3c with 22 atoms in the primitive cell, and didn't keep that symmetry.", "The magnetic order is undecided, since the lowest states are too close to rank with confidence.", "The crystal has moments on Ir, which has no U, and in our tests on such compounds the gap in r²SCAN+U was typically a third of HSE06's."], "on_the_method": {"known_error": "We have no test on magnets or on bands as narrow as its electrons' and holes', whose masses depend strongly on the functional and the U, and whose real carriers often hop as small polarons."}}, "run_times": {"this_property": ["r²SCAN+U single point with band energies, 7 runs (22 atoms, 128 k-points, spin-polarised): from 20 s (bands at 1 k-point) to 59 s (bands at 320 k-points) on 16 vCPUs, summing to 4.8 min.", "BoltzTraP2, band interpolation and Boltzmann transport (22 atoms, 10 bands, 582 irreducible k-points): 24 s on 4 vCPUs (AMD EPYC).", "Together these used 79 vCPU-minutes."]}}